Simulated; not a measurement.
{"formula": "V3PtN", "space_group": "Pmmm", "property": "Bader charges", "method": {"name": "r²SCAN, with Bader's analysis of the density", "program": "our DFT code", "known_error": "In our tests on over 100 crystals, our DFT code's and VASP's mean charges of an element differed by 0.01 e in the median, and by about 0.3 e at most, in perchlorates, where our DFT code's match a calculation with all the electrons."}, "notes": ["Sites are numbered by element in the order of the structure's list, and are given only where an element's atoms differ by 0.05 e or more.", "A Bader charge is not an oxidation state: in a salt it's usually smaller, and in an alloy it also counts how the atoms share the space.", "Our own script averages the atoms' charges, and gives any maximum of the density on a bond between two like atoms of a non-metal or metalloid to those atoms.", "Electrons between the atoms, as in an electride, count as an atom's unless the density has a maximum there.", "The values leave out spin–orbit coupling.", "The remaining notes are on the crystal's structure and ground state.", "r²SCAN can give a metal moments that are too large, or that the real one lacks, and can choose the wrong order."], "caution": "The crystal's structure or ground state is in some doubt; see the notes after the results.", "structure": {"cell": {"a": 2.758, "b": 3.947, "c": 5.55}, "sites": [["V", "1a", 0, 0, 0], ["V", "2t", 0.5, 0.5, 0.2598], ["Pt", "1c", 0, 0, 0.5], ["N", "1e", 0, 0.5, 0]], "relaxed_in": "r²SCAN", "starting_structure": "a calculated one from the Alexandria database"}, "values": {"mean_charges_e": {"V": 1.11, "Pt": -1.56, "N": -1.76}, "charges_of_unlike_sites_e": {"V1": 0.88, "V2": 1.22}, "mean_basin_volumes_Å3": {"V": 10.0, "Pt": 21.1, "N": 9.4}}, "ground_state": {"method": "r²SCAN", "program": "our DFT code", "energy_above_hull_meV_per_atom": 83, "magnetic_order": "antiferromagnetic"}, "notes_on_the_results": {"notes": ["The remaining notes are on the crystal's structure and ground state.", "The crystal lies 83 meV per atom above another structure of this formula, one built by analogy with a form of Mn₃PtN, in space group Pm-3m.", "In its magnetic order, a distortion strains the crystal by up to 0.6%, which is averaged out in the structure that is given."]}, "run_times": {"this_property": ["Our DFT code, r²SCAN single point with Bader charges (10 atoms, 800 k-points, spin-polarised): 61 s on 16 vCPUs (Intel Xeon)."]}}